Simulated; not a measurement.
{"formula": "SrNi4In6", "space_group": "I-42m", "property": "electric field gradients and quadrupole couplings", "method": {"name": "r²SCAN", "program": "our DFT code", "known_error": "In our tests on 74 crystals, 83 quadrupole couplings of various elements lay typically 10% from the measured ones, and within 25% four times in five, though small ones can be far off."}, "notes": ["The gradients are for atoms at rest. Vzz is the tensor's principal value of largest size. A coupling is the size of eQVzz/h, for the isotope's tabulated quadrupole moment Q (Stone, IAEA, INDC(NDS)-0833, 2021). A site's number counts its element's sites in the structure's order.", "Spin–orbit coupling is left out, which can move the gradients at and beside In. In our tests it moved some heavy elements' by next to nothing, and Bi's in Bi₂Se₃ by over half.", "The gradient at Ni is less sure than the known error says. In our repeats of gradients over 0.3 × 10²¹ V/m² that passed our other checks, our DFT code's and VASP's sizes differed by over a quarter at 17 of 48 sites of Ni and 12 of 44 of Ir, against 4% of all others."], "caution": "Some of these results are doubtful; see the notes after them.", "values": {"sites": {"Sr": {"Vzz_1e21_V_per_m2": 5.09, "asymmetry": 0.0, "isotope": "87Sr", "quadrupole_coupling_size_MHz": 37.5, "highest_NQR_line_MHz": 6.25}, "Ni": {"Vzz_1e21_V_per_m2": -2.26, "asymmetry": 0.45, "isotope": "61Ni", "quadrupole_coupling_size_MHz": 8.84, "highest_NQR_line_MHz": 4.57}, "In1": {"Vzz_1e21_V_per_m2": -23.2, "asymmetry": 0.62, "Vzz_axis": "at right angles to c", "isotope": "115In", "quadrupole_coupling_size_MHz": 433, "highest_NQR_line_MHz": 69.9}, "In2": {"Vzz_1e21_V_per_m2": -22.7, "asymmetry": 0.1, "Vzz_axis": "towards a neighbouring Ni", "isotope": "115In", "quadrupole_coupling_size_MHz": 424, "highest_NQR_line_MHz": 70.6}}}, "structure": {"cell": {"a": 6.727, "c": 9.562}, "sites": [["Sr", "2a", 0, 0, 0], ["Ni", "8i", 0.1563, 0.1563, 0.4267], ["In", "4c", 0, 0.5, 0], ["In", "8i", 0.1847, 0.1847, 0.7084]], "relaxed_in": "r²SCAN", "starting_structure": "a calculated one from the Alexandria database"}, "ground_state": {"method": "r²SCAN", "program": "our DFT code", "energy_above_hull_meV_per_atom": 41, "magnetic_order": "none"}, "notes_on_the_results": {"notes": ["By Löwdin's projections, In1's p orbital along the axis of Vzz holds 0.90 electrons, and the two across it 0.62 each on average; In2's p orbital along the axis of Vzz holds 0.91 electrons, and the two across it 0.61 each on average. These counts move charge from anions to cations, so they compare only between sites with like neighbours, and to about 0.03 electron. In our tests such counts followed large changes of a gradient, but not always those of about 10%.", "At Sr and Ni, a coarser mesh of k-points may change the gradient by up to a quarter, or by 0.04 × 10²¹ V/m² where it is small."]}, "run_times": {"this_property": ["Our DFT code, r²SCAN single point with electric field gradients (11 atoms, 10×10×10 k-mesh): 15 s on 16 vCPUs (AMD EPYC).", "Our DFT code, r²SCAN single point with electric field gradients (11 atoms, 432 k-points): 37 s on 4 vCPUs (AMD EPYC).", "Our DFT code, r²SCAN single point (11 atoms, 432 k-points): 54 s on 4 vCPUs (AMD EPYC).", "Together these used 10 vCPU-minutes."]}}